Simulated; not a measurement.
{"conductor": "TaAs (TaAs type)", "space_group": "I4_1md (109)", "shape": "a free-standing (112) film whose faces are the two unlike sides of one cut, with the upper ending in Ta", "atoms_in_the_bare_cut's_repeat": "Ta4As4", "nominal_thickness_nm_at_r²SCAN's_lattice": 0.45, "series": ["The (112) films of TaAs (TaAs type) whose faces are the two unlike sides of one cut, with the upper ending in Ta"], "about": "The ballistic conductance counts the channels that are open along the current, with the atoms at rest. It's the most that this perfect periodic structure could pass, with ideal contacts, and isn't a resistivity: a real line conducts far less once it's longer than a mean free path, and roughness can scatter its surface's states most.", "method": "Plane-wave PAW DFT in VASP, in r²SCAN, PBEsol, RPBE and PBEsol+SOC, at 450 eV, with the datasets As and Ta_pv, about 15 Å of vacuum and no dipole correction. The structure is r²SCAN's, and in PBEsol and RPBE it's scaled evenly to that method's own bulk volume, without being relaxed again. PBEsol+SOC adds spin–orbit coupling to PBEsol's converged potential, without further self-consistency. The self-consistent run, which gives the work function, has a Gaussian smearing of 0.06 eV, and k-points that span 60 Å or more. In its fixed potential we took the bands and their slopes at 381 k-points in r²SCAN, on a mesh that is 2 times as fine near the Fermi level. Our own script then continued each level linearly across its cell of that mesh, found the chemical potential at 300 K, and averaged the number of open channels over the electrons' energies. The bulk's values are calculated likewise, along the same direction, with our tests' finer mesh and shorter step, which may still leave them a few per cent too high. The nominal thickness is that of a layer that holds the conductor's atoms at the bulk's mean volume for an atom. The excess energy is at 0 K, over as much of the bulk crystal as its atoms make. 1 fΩ m² is 10⁻¹⁵ Ω m², and one quantum is 77.5 µS.", "structure_found_by": "It's a flat cut through the crystal. It keeps r²SCAN's bulk lattice along its plane, in the shortest repeat. PBEsol relaxed all its atoms, both as cut and from a shaken start with no symmetry. The shaken one ended no lower, to within 5 meV, so r²SCAN then relaxed the other. Longer repeats and other packings weren't searched, so it needn't be the lowest form, and a real film might reconstruct or break up. r²SCAN's relaxation has 0.1 eV of smearing, and k-points that span 40 Å or more. With those it also tried a start with parallel moments and one with mixed signs. No moment of 0.1 μB stayed that lowers the cell by 3 meV, so the final runs start with no spin.", "tests": "Our sums gave free electrons' exact conductance within 1% in one, two and three dimensions, but they can miscount at a node or a small gap, usually upwards, unless the mesh there is very fine. Several metals' bulk conductances are within about 1% of those that a second code, our DFT code, gave by another method, and CoSi's and CuAl2's within 3%. A finer mesh moved most tested bulks' by at most about 1%. In seven films, of Cu, Ru, Mo, NiAl, MoP, CoSi and NbAs, a cutoff of 600 eV, 5 Å more vacuum, denser k-points or a finer mesh for the bands moved r²SCAN's conductance by at most 1.1%, its excess energy by 0.4% and its work function by 0.03 eV (0.7%). ", "lab_check": "The conductance hasn't been checked against measurements. The work functions missed our check, on 24 clean faces of ten elements, in films of 1.5 nm or more, against Derry, Kern and Worth's recommended values (as arXiv:1902.07811 quotes them). On average r²SCAN's were 0.28 eV (5.9%) off, PBEsol's 0.20 eV (4.2%) and RPBE's 0.41 eV (8.7%), mostly too low, where our mark was 5%. Their changes between faces were 38 to 43% off, against a mark of 35%, though about 89% had the right sign.", "doubts": ["Some of these results are doubtful; see the notes after them."], "results": {"r²SCAN": {"ballistic_conductance_along": {"[1-10]": {"in_quanta_of_2e2_over_h_per_nm_of_width": 0.0397, "per_area_of_the_cross_section_per_fOhm_m2": 0.0068, "the_bulk's_per_fOhm_m2": 0.0411, "over_the_bulk's": 0.166, "quanta_with_the_chemical_potential_shifted_by_eV": {"-0.2": 2.3, "-0.1": 0.617, "+0.1": 0.44, "+0.2": 1.64}}, "[11-1]": {"in_quanta_of_2e2_over_h_per_nm_of_width": 0.0422, "per_area_of_the_cross_section_per_fOhm_m2": 0.0073, "the_bulk's_per_fOhm_m2": 0.0241, "over_the_bulk's": 0.301, "quanta_with_the_chemical_potential_shifted_by_eV": {"-0.2": 2.65, "-0.1": 0.571, "+0.1": 0.572, "+0.2": 2.07}, "conductivity_over_the_bulk's_if_all_states_had_one_lifetime": 0.168}}, "gap_eV": 0.17, "density_of_states_at_the_chemical_potential_per_eV_and_atom_of_the_conductor": 0.0166, "the_bulk's_density_of_states": 0.0314, "mean_of_the_two_faces'_work_functions_eV": 4.51, "excess_energy_eV_per_atom": 0.682, "excess_energy_per_nominal_surface_J_m2": 1.41}, "PBEsol": {"lengths_scaled_by": 0.994, "ballistic_conductance_along": {"[1-10]": {"in_quanta_of_2e2_over_h_per_nm_of_width": 0.186, "per_area_of_the_cross_section_per_fOhm_m2": 0.0322, "the_bulk's_per_fOhm_m2": 0.0407, "over_the_bulk's": 0.791, "quanta_with_the_chemical_potential_shifted_by_eV": {"-0.2": 2.63, "-0.1": 1.28, "+0.1": 0.924, "+0.2": 1.75}}, "[11-1]": {"in_quanta_of_2e2_over_h_per_nm_of_width": 0.199, "per_area_of_the_cross_section_per_fOhm_m2": 0.0345, "the_bulk's_per_fOhm_m2": 0.0245, "over_the_bulk's": 1.41, "quanta_with_the_chemical_potential_shifted_by_eV": {"-0.2": 3.18, "-0.1": 1.34, "+0.1": 1.26, "+0.2": 2.33}, "conductivity_over_the_bulk's_if_all_states_had_one_lifetime": 0.893}}, "density_of_states_at_the_chemical_potential_per_eV_and_atom_of_the_conductor": 0.0715, "the_bulk's_density_of_states": 0.0321, "mean_of_the_two_faces'_work_functions_eV": 4.55, "excess_energy_eV_per_atom": 0.775, "excess_energy_per_nominal_surface_J_m2": 1.63}, "RPBE": {"lengths_scaled_by": 1.0099, "ballistic_conductance_along": {"[1-10]": {"in_quanta_of_2e2_over_h_per_nm_of_width": 0.129, "per_area_of_the_cross_section_per_fOhm_m2": 0.0219, "the_bulk's_per_fOhm_m2": 0.0408, "over_the_bulk's": 0.537, "quanta_with_the_chemical_potential_shifted_by_eV": {"-0.2": 2.65, "-0.1": 1.13, "+0.1": 0.858, "+0.2": 1.78}}, "[11-1]": {"in_quanta_of_2e2_over_h_per_nm_of_width": 0.138, "per_area_of_the_cross_section_per_fOhm_m2": 0.0235, "the_bulk's_per_fOhm_m2": 0.0245, "over_the_bulk's": 0.957, "quanta_with_the_chemical_potential_shifted_by_eV": {"-0.2": 3.06, "-0.1": 1.13, "+0.1": 1.13, "+0.2": 2.27}}}, "density_of_states_at_the_chemical_potential_per_eV_and_atom_of_the_conductor": 0.0537, "the_bulk's_density_of_states": 0.0355, "mean_of_the_two_faces'_work_functions_eV": 4.33, "excess_energy_eV_per_atom": 0.56, "excess_energy_per_nominal_surface_J_m2": 1.14}, "PBEsol+SOC": {"lengths_scaled_by": 0.994, "ballistic_conductance_along": {"[1-10]": {"in_quanta_of_2e2_over_h_per_nm_of_width": 0.259, "per_area_of_the_cross_section_per_fOhm_m2": 0.0449, "the_bulk's_per_fOhm_m2": 0.0314, "over_the_bulk's": 1.43, "quanta_with_the_chemical_potential_shifted_by_eV": {"-0.2": 2.76, "-0.1": 1.33, "+0.1": 0.898, "+0.2": 1.79}}, "[11-1]": {"in_quanta_of_2e2_over_h_per_nm_of_width": 0.266, "per_area_of_the_cross_section_per_fOhm_m2": 0.0461, "the_bulk's_per_fOhm_m2": 0.0214, "over_the_bulk's": 2.16, "quanta_with_the_chemical_potential_shifted_by_eV": {"-0.2": 2.8, "-0.1": 1.39, "+0.1": 1.15, "+0.2": 2.27}, "conductivity_over_the_bulk's_if_all_states_had_one_lifetime": 1.68}}, "density_of_states_at_the_chemical_potential_per_eV_and_atom_of_the_conductor": 0.0959, "the_bulk's_density_of_states": 0.038}}, "agreement_on_the_conductance_per_area": {"[1-10]": {"range_across_methods_as_percent_of_their_mean": 144, "it_is": "above the bulk's in some methods, and below it in others"}, "[11-1]": {"range_across_methods_as_percent_of_their_mean": 140, "it_is": "above the bulk's in some methods, and below it in others"}}, "inside_the_film": {"about": "In r²SCAN.", "layers": 4, "spacings_of_the_top_layers_in_the_bulk_and_here_A": [[0.372, -0.474], [1.878, 1.951], [0.372, 1.053]]}, "structure_in_r²SCAN": {"repeat_A": [[4.8713, 0.0, 0.0], [0.0, 6.3454, 0.0]], "currents'_directions": {"[1-10]": [1.0, 0.0, 0.0], "[11-1]": [0.0, -1.0, 0.0]}, "atoms_A": [["As", 1.33, 3.157, 7.154], ["As", -0.112, -0.016, 7.154], ["Ta", 3.86, 2.166, 8.206], ["Ta", 2.229, 5.338, 8.206], ["As", 3.658, 4.092, 10.157], ["As", 2.431, 0.92, 10.157], ["Ta", 1.198, 3.224, 9.683], ["Ta", 0.019, 0.051, 9.683]]}, "notes_on_the_results": {"doubts": ["In r²SCAN, PBEsol and RPBE it has a gap, so only thermal carriers conduct, and their number is very unsure, as these functionals usually underestimate gaps. The work function is then counted from within that gap.", "In PBEsol+SOC the conductance changes by over half within 0.1 eV of the chemical potential, so a small error in the levels would move it much."]}, "run_times": ["r²SCAN relaxation of a bulk crystal, in VASP, 2 runs (4 atoms): 40 to 210 s each on 16 vCPUs (AMD EPYC, Intel Xeon).", "r²SCAN bands of a bulk crystal, in VASP (4 atoms): 4,502 s on 32 vCPUs (Intel Xeon).", "PBEsol relaxation of a bulk crystal, in VASP, 2 runs (4 atoms): 20 to 116 s each on 16 vCPUs (AMD EPYC).", "PBEsol bands of a bulk crystal, in VASP (4 atoms): 2,964 s on 32 vCPUs (AMD EPYC).", "RPBE relaxation of a bulk crystal, in VASP, 2 runs (4 atoms): 23 to 119 s each on 16 vCPUs (AMD EPYC).", "RPBE bands of a bulk crystal, in VASP (4 atoms): 3,345 s on 32 vCPUs (AMD EPYC).", "PBEsol bands with spin–orbit coupling of a bulk crystal, in VASP (4 atoms): 20,873 s on 32 vCPUs (Intel Xeon).", "PBEsol relaxation of a film, in VASP, 2 runs (8 atoms): 335 to 411 s each on 16 vCPUs (AMD EPYC, Intel Xeon).", "r²SCAN relaxation of a film, in VASP (8 atoms): 599 s on 16 vCPUs (AMD EPYC).", "r²SCAN single point of a film, in VASP, 2 runs (8 atoms): 472 to 528 s each on 16 vCPUs (AMD EPYC).", "r²SCAN bands of a film, in VASP (8 atoms): 3,946 s on 16 vCPUs (AMD EPYC).", "r²SCAN single point of a bulk crystal, in VASP (4 atoms): 660 s on 16 vCPUs (Intel Xeon).", "PBEsol bands of a film, in VASP (8 atoms): 1,414 s on 16 vCPUs (AMD EPYC).", "PBEsol single point of a bulk crystal, in VASP (4 atoms): 321 s on 16 vCPUs (AMD EPYC).", "RPBE bands of a film, in VASP (8 atoms): 1,071 s on 16 vCPUs (AMD EPYC).", "RPBE single point of a bulk crystal, in VASP (4 atoms): 257 s on 16 vCPUs (AMD EPYC).", "PBEsol bands with spin–orbit coupling of a film, in VASP (8 atoms): 4,469 s on 16 vCPUs (AMD EPYC)."]}